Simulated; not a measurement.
{"formula": "C6H8N4O4", "space_group": "Cc", "property": "band gap", "method": {"name": "HSE06, without phonons or spin–orbit coupling, but for the values that name the coupling", "program": "dft", "known_error": ""}, "notes": ["HSE06's band edges were sought on its k-mesh, at points where the ground state's bands lie at or near their edges, and where its own levels pointed to a narrower gap. So a place that symmetry doesn't fix is usually taken from those bands, and is only rough.", "Coordinates of k are in the reciprocal axes of the conventional cell."], "caution": "The crystal's structure or ground state is in some doubt; see the notes after the results.", "structure": {"cell": {"a": 6.228, "b": 15.57, "c": 7.908, "beta": 94.8}, "sites": [["C", "4a", 0, 0.0085, 0], ["C", "4a", 0.0303, 0.0801, 0.4947], ["C", "4a", 0.1499, 0.0625, 0.9325], ["C", "4a", 0.2054, 0.1125, 0.4203], ["C", "4a", 0.3108, 0.4592, 0.5878], ["C", "4a", 0.3212, 0.0266, 0.8581], ["H", "4a", -0.0017, 0.3084, 0.5618], ["H", "4a", 0.1375, 0.1319, 0.9361], ["H", "4a", 0.1673, 0.2915, 0.728], ["H", "4a", 0.2434, 0.1801, 0.4127], ["H", "4a", 0.3197, 0.3413, 0.4661], ["H", "4a", 0.4413, 0.064, 0.8005], ["H", "4a", 0.4193, 0.3767, 0.05], ["H", "4a", 0.4666, 0.0863, 0.2861], ["O", "4a", 0.1067, 0.2744, 0.0264], ["O", "4a", 0.2139, 0.4925, 0.1784], ["O", "4a", 0.3164, 0.291, 0.2566], ["O", "4a", 0.4687, 0.2085, 0.7682], ["N", "4a", 0.1002, 0.3385, 0.6507], ["N", "4a", 0.1293, 0.286, 0.1827], ["N", "4a", 0.2669, 0.3755, 0.5656], ["N", "4a", 0.3439, 0.0589, 0.3531]], "relaxed_in": "r²SCAN+rVV10", "starting_structure": "a measured one from the Crystallography Open Database"}, "values": {"band_gap_eV": 3.77, "gap_type": "indirect", "valence_top_at": "zone-boundary point k = (0, 1, 0)", "conduction_bottom_at": "zone-boundary point k = (0.5, 0.5, 0)", "least_direct_gap_eV": 3.83, "least_direct_gap_at": "near k = (0.33, 1, 0)", "band_gap_with_spin_orbit_eV": 3.77}, "ground_state": {"method": "r²SCAN+rVV10", "program": "dft", "energy_above_hull_meV_per_atom": 383, "band_gap_eV": 2.43, "magnetic_order": "none"}, "notes_on_the_results": {"notes": ["Spin–orbit coupling doesn't change the gap in r²SCAN on this structure, and so is taken not to change HSE06's.", "The remaining notes are on the crystal's structure and ground state.", "Its volume ends 6% smaller than in the measured structure from which it began. The calculation leaves out thermal and zero-point expansion.", "Another structure of this formula, a measured one (COD 2100163) in space group C2/c, made of separate C₃H₄O₂N₂ molecules, lies 289 meV per atom below the crystal."]}, "run_times": {"this_property": ["HSE06 single point with band energies (44 atoms, 36 k-points, bands at 4 k-points): 73 s on 16 vCPUs (Intel Xeon).", "r²SCAN single point (44 atoms, 24 k-points): 23 s on 4 vCPUs (Intel Xeon).", "r²SCAN single point (44 atoms, 108 k-points): 26 s on 16 vCPUs (Intel Xeon).", "r²SCAN single point with band energies, 3 runs (44 atoms, 24 k-points): from 7 s (bands at 15 k-points) to 29 s (bands at 70 k-points) on 16 vCPUs, summing to 44 s.", "r²SCAN+SOC single point with band energies (44 atoms, 24 k-points, with a search for the band edges over many further k-points): 2.2 min on 16 vCPUs (Intel Xeon).", "Together these used 75 vCPU-minutes.", "Of these, the runs added for a study of the band edges with spin–orbit coupling (methods run: r²SCAN, r²SCAN+SOC) used 55 vCPU-minutes.", "A calculation may also rest on runs that weren't added for it."]}}